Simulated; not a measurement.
{"formula": "AuSbBr4", "space_group": "C2/c", "property": "Mössbauer parameters", "of": {"nucleus": "197Au"}, "method": {"name": "r²SCAN+rVV10", "program": "dft", "known_error": "Those of linear gold(I) were 11 to 38% too small, and those of square-planar gold(III) up to 1.9 mm/s off, most of all where the measured one is near zero."}, "notes": ["Spin–orbit coupling is left out, which can move the gradients at and beside Au and Sb. In our tests it moved some heavy elements' by next to nothing, and Bi's in Bi₂Se₃ by over half.", "The remaining notes are on the crystal's structure and ground state.", "In our tests on compounds of Rh, Ir, Pd, Pt or Au with oxygen or a halogen, the gap in r²SCAN+rVV10 was typically 30 to 50% narrower than HSE06's, which may itself be too wide.", "With spin–orbit coupling a gap in r²SCAN+rVV10 is usually too narrow, so it needn't be nearer the real one than the gap without."], "structure": {"cell": {"a": 6.436, "b": 19.684, "c": 6.893, "beta": 92.14}, "sites": [["Au", "4e", 0, 0.1577, 0.25], ["Sb", "4e", 0, 0.5552, 0.25], ["Br", "8f", 0.2156, 0.3418, 0.9662], ["Br", "8f", 0.2527, 0.4538, 0.4255]], "relaxed_in": "r²SCAN+rVV10", "starting_structure": "a calculated one from the Alexandria database"}, "values": {"sites": {"Au": {"isomer_shift_mm_per_s": null, "quadrupole_splitting_mm_per_s": -3.91, "Vzz_1e21_V_per_m2": -36.9, "asymmetry": 0.04, "Vzz_axis": "towards a neighbouring Br"}}}, "ground_state": {"method": "r²SCAN+rVV10", "program": "dft", "energy_above_hull_meV_per_atom": 94, "magnetic_order": "none"}, "notes_on_the_results": {"notes": ["The parameters are for atoms at rest. Velocities are for the γ ray of 77.3 keV. The splitting has the sign of eQVzz, for the ground level's tabulated quadrupole moment Q of +547 mb (Stone, IAEA, INDC(NDS)-0833, 2021).", "At Au the isomer shift comes out as +0.31 mm/s.", "By Löwdin's projections in the DFT code, Au's d orbitals hold 9.74 electrons, and dxy + dx²−y² − (dxz + dyz)/2 − dz² is +0.22, with z along the axis of Vzz. These counts move charge from anions to cations, so they compare only between sites with like neighbours, and to about 0.03 electron. A positive imbalance makes Vzz more positive, but uneven p orbitals, which aren't counted, often outweigh it.", "The isomer shift is against a source in Pt, from the density at the nucleus by a straight line that is fitted to the measured shifts of 12 sites. It misses those by nearly a fifth of their range, so the shift isn't given as a value."]}, "run_times": {"this_property": ["r²SCAN+rVV10 single point with electric field gradients (12 atoms, 108 k-points): 18 s on 4 vCPUs (Intel Xeon).", "r²SCAN+rVV10 single point (12 atoms, 108 k-points): 16 s on 16 vCPUs (Intel Xeon).", "Together these used 5.5 vCPU-minutes."]}}